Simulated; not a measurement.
{"formula": "Ba3Zr2S7", "space_group": "P4_2/mnm", "property": "relaxed structure and ground state", "method": {"name": "r²SCAN", "program": "dft", "in_general": "The crystal is relaxed with density functional theory in a plane-wave PAW code, using r²SCAN, a meta-GGA functional, with spin. DFT starts from a learned potential's guess (PET-MAD or PET-OMat) where that lies near the starting structure, and from the starting structure too where the guess goes far. A few collinear magnetic orders are tried wherever a moment survives, and the relaxation keeps the starting symmetry unless such an order lowers it. All this is at 0 K, for perfectly ordered crystals, without zero-point energy, spin–orbit coupling, a Hubbard U or long-range dispersion forces."}, "structure": {"cell": {"a": 7.125, "c": 25.476}, "sites": [["Ba", "4f", 0.2455, 0.2455, 0], ["Ba", "8j", 0.2633, 0.2633, 0.1813], ["Zr", "8j", 0.2507, 0.2507, 0.4003], ["S", "4e", 0, 0, 0.1114], ["S", "4e", 0, 0, 0.4175], ["S", "4g", 0.2084, 0.7916, 0], ["S", "8h", 0, 0.5, 0.0958], ["S", "8j", 0.2167, 0.2167, 0.3022]], "relaxed_in": "r²SCAN", "starting_structure": "a measured one from the Crystallography Open Database", "before_relaxation": {"space_group": "P4_2/mnm", "cell": {"a": 7.057, "c": 25.371}, "sites": [["Ba", "4f", 0.2462, 0.2462, 0], ["Ba", "8j", 0.2605, 0.2605, 0.1815], ["Zr", "8j", 0.2503, 0.2503, 0.4002], ["S", "4e", 0, 0, 0.1089], ["S", "4e", 0, 0, 0.4159], ["S", "4g", 0.2141, 0.7859, 0], ["S", "8h", 0, 0.5, 0.0955], ["S", "8j", 0.2218, 0.2218, 0.302]]}}, "values": {"volume_Å3_per_atom": 26.95, "density_g_per_cm3": 4.21, "formation_energy_eV_per_atom": -2.194, "cohesive_energy_eV_per_atom": 5.37, "band_gap_eV": 1.12, "least_direct_gap_eV": 1.2, "magnetic_order": "none"}, "measured": ["Measured at 153 K: a = 7.057 Å and c = 25.371 Å (Hung et al., Acta Crystallographica C, 1997; COD 2006288). The relaxed volume is 2.4% larger. In the measured cell, the relaxed fractional coordinates put every atom within 0.07 Å of its measured place."], "notes_on_the_results": {"notes": ["Relaxed Ba₃Zr₂S₇: space group P4_2/mnm, 48 atoms in the primitive cell, 26.95 Å³ per atom, 4.21 g/cm³", "Neighbours: Ba1 has 12 S at 3.24 to 3.90 Å [BaS₁₂ cuboctahedron]. Ba2 has 9 S (7 at 3.12 to 3.47 and 2 at 3.92 Å). Zr has 6 S at 2.52 to 2.57 Å [ZrS₆ octahedron]. S1 and S3 have 2 Zr at 2.53 to 2.57 Å (162 to 166° apart) and 4 Ba (2 at 3.20 to 3.24 and 2 at 3.77 to 3.90 Å). S2 and S4 have 2 Zr at 2.52 to 2.56 Å (160 to 175° apart) and 4 Ba at 3.32 to 3.51 Å. S5 has 1 Zr at 2.52 Å and 5 Ba (1 at 3.12, 2 at 3.26 and 2 at 3.92 Å).", "Formation energy: −2.194 eV per atom, from bcc Ba (space group Im-3m), ω-Zr (space group P6/mmm, lower in r²SCAN than its usual form) and orthorhombic S₈ (space group Fddd).", "Magnetism: no moments survive from a start with parallel spins.", "Band gap (r²SCAN): 1.12 eV, indirect, from M to Γ. The least direct gap is 1.20 eV, at Γ."]}, "run_times": {"this_calculation": ["The learned potential PET-MAD, first guess at the structure, which DFT may not use (48 atoms): 22 s on 4 vCPUs (AMD EPYC).", "r²SCAN single point, 2 runs (48 atoms): 13 s (32 k-points) and 28 s (16 k-points, spin-polarised) on 16 vCPUs.", "r²SCAN relaxation (48 atoms, 16 k-points, 5 steps): 18 s on 16 vCPUs (AMD EPYC).", "r²SCAN single point with band energies, 2 runs (48 atoms, 16 k-points): 16 s (bands at 12 k-points) and 23 s (bands at 26 k-points) on 16 vCPUs (AMD EPYC).", "Together these used 28 vCPU-minutes."]}}